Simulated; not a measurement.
{"formula": "CsAuSe4", "space_group": "Cmcm", "property": "electric field gradients and quadrupole couplings", "method": {"name": "r²SCAN+rVV10", "program": "dft", "known_error": "These runs use's own PAW data, which differ from the ground state's."}, "notes": ["The gradients are for atoms at rest. Vzz is the tensor's principal value of largest size. A coupling is the size of eQVzz/h, for the isotope's tabulated quadrupole moment Q (Stone, IAEA, INDC(NDS)-0833, 2021).", "Spin–orbit coupling is left out, which can move the gradients at and beside Au. In our tests it moved some heavy elements' by next to nothing, and Bi's in Bi₂Se₃ by over half."], "caution": "The crystal's structure or ground state is in some doubt; see the notes after the results.", "values": {"sites": {"Cs": {"Vzz_1e21_V_per_m2": -9.62, "asymmetry": 0.12, "isotope": "133Cs", "quadrupole_coupling_size_MHz": 0.798, "highest_NQR_line_MHz": 0.171}, "Au": {"Vzz_1e21_V_per_m2": 38.2, "asymmetry": 0.0, "Vzz_axis": "along b", "isotope": "197Au", "quadrupole_coupling_size_MHz": 505, "highest_NQR_line_MHz": 252}, "Se": {"Vzz_1e21_V_per_m2": -50.0, "asymmetry": 0.77}}}, "structure": {"cell": {"a": 9.804, "b": 10.604, "c": 7.918}, "sites": [["Cs", "4c", 0, 0.1593, 0.25], ["Au", "4c", 0, 0.6182, 0.25], ["Se", "16h", 0.1792, 0.3917, 0.5202]], "relaxed_in": "r²SCAN+rVV10", "starting_structure": "a calculated one from the Alexandria database"}, "ground_state": {"method": "r²SCAN+rVV10", "program": "dft", "energy_above_hull_meV_per_atom": 64, "magnetic_order": "none"}, "notes_on_the_results": {"notes": ["By Löwdin's projections in the DFT code, Au's d orbitals hold 9.51 electrons, and dxy + dx²−y² − (dxz + dyz)/2 − dz² is −0.29, with z along the axis of Vzz. These counts move charge from anions to cations, so they compare only between sites with like neighbours, and to about 0.03 electron. A positive imbalance makes Vzz more positive, but uneven p orbitals, which aren't counted, often outweigh it.", "The gradient at Au is less sure than the known error says. Those of linear gold(I) were 11 to 38% too small, and those of square-planar gold(III) up to 1.9 mm/s off, most of all where the measured one is near zero.", "The remaining notes are on the crystal's structure and ground state.", "Another structure of this formula, one built by analogy with a form of CsAgSe₄, in space group P2_12_12_1, lies 33 meV per atom below the crystal.", "At its size, the gap in r²SCAN+rVV10 is typically 20 to 40% too narrow, by our tests, and can be under half the real one."]}, "run_times": {"this_property": ["r²SCAN+rVV10 single point with electric field gradients (12 atoms, 96 k-points): 45 s on 4 vCPUs (Intel Xeon).", "r²SCAN+rVV10 single point (12 atoms, 96 k-points): 57 s on 4 vCPUs (Intel Xeon).", "Together these used 6.8 vCPU-minutes."]}}